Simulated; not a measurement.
{"material": "amorphous SiO₂/largely crystalline HfO₂ with an oxide layer of 75% Ba and 25% Ta", "family": "dipole layers between amorphous silica and largely crystalline hafnia", "design": {"dopant": "Ta", "codopant": "Ba", "share": 75}, "added_cations_1e14_per_cm2": {"Ba": 5.44, "Ta": 1.81}, "method": "Learned potentials made this structure. NEP89 quenched the two films, and PET-MAD relaxed them, and then, with every mass set to 25 u, melted the middle of the stack at 5000 K, held it at 3200 K for 4.5 ps, cooled it to 1400 K in 9 ps and then to 100 K, and relaxed it. r²SCAN at 500 eV (PAW, Γ point, dipole correction) then relaxed it for up to 12 steps, towards 0.12 eV/Å. Atoms tagged 0 stayed where the potentials put them, and those tagged 2 moved as one body. The undoped stacks' and crystalline oxides' values were calculated beforehand in the DFT code, with the same PAW files. A threshold shift is the vacuum step of a blank, which is the same stack with a layer of HfO₂, less this stack's.", "check_against_measurements": "This method missed its check: for six elements, differences between mean shifts were 0.32 V off, where 0.25 was allowed and predicting no change gives 0.44. That supports a large change's direction, and not its size. The other quantities are unchecked. No measured shift was compared for Ba.", "limits": "There is no silicon channel, gate metal or fixed charge, and the layer was put at the interface by hand. The potentials have no explicit long-range electrostatics. PET-MAD's energies favour large dipoles more than r²SCAN's do, so it probably exaggerates differences between layers. The slab's free faces can set its gap. The melt's height is fixed by an assumed volume for each oxide, which the added thickness mostly repeats.", "note": "This is one small glass. Its step scatters from glass to glass by 0.6 to 1.2 V, depending on the layer, so only the mean of many is a prediction. A state's shares are as the DFT code divides it among the atoms, and another division would give other shares.", "zero_of_the_shifts": "The blank only adds HfO₂ to HfO₂, which should shift nothing, yet its vacuum step lies 0.26 ± 0.05 V from that of the stack with no layer, for an unknown cause. So the zero of these shifts is unsure by about that much, and those from the blank were mostly more negative than the measured ones.", "threshold_shift_of_all_cells_V": {"mean": -1.09, "standard_error": 0.079, "cells": 127, "mean_from_the_stack_with_no_layer": -0.825}, "r2SCAN": {"vacuum_step_hafnia_less_silica_eV": -0.934, "slab_gap_eV": 3.733, "highest_filled_state_shares": {"O": 0.93, "Si": 0.03, "Hf": 0.0, "Ba": 0.04, "Ta": 0.0}, "lowest_empty_state_shares": {"O": 0.48, "Si": 0.02, "Hf": 0.14, "Ba": 0.35, "Ta": 0.02}, "threshold_shift_V": 0.018, "largest_force_left_eV_per_angstrom": 0.301, "dopants": {"Ba": {"effective_coordination_number": 4.95, "oxygen_bond_angstrom": 2.697, "share_of_its_oxygens_on_Si": 0.65, "share_of_its_oxygens_on_Hf": 0.31}, "Ta": {"effective_coordination_number": 4.18, "oxygen_bond_angstrom": 1.908, "share_of_its_oxygens_on_Si": 0.2, "share_of_its_oxygens_on_Hf": 0.5}}, "Si_O_Si_bridges": 43, "oxygens_on_one_Si": 11, "O_O_bonds": 0}, "structure_from_the_learned_potentials": {"cell_angstrom": [10.5, 10.5, 30.0], "elements": "O O O O O O O O O O Si O O Si O Si O Si Si Si O O Si O Si Si O O O O O O O O O Si Si Si Si O O O O Si Si Si Si O O O O O O Si O Si Si Si O Si Si O O O Si O O O O O O O O O Hf O O Hf O O O O Hf Hf O Hf Hf O O O O O O O Hf Hf Hf O O O Hf O O O O Hf O O O O O Hf Hf O O O O Hf O O O Hf Hf O O Hf Hf O O O Hf O Hf O O Hf Hf O Hf O Hf O O O O O Ba O Ba Ba O Ba O Ta O O O Ba O Ba O O Ta", "tags": "1111110101100110011011001100011111101000000011001010110101000101010000002122121222221111211211111221122111122212122222112121221122222111112122111111111111111111111", "positions_angstrom": [[2.815, 6.765, 12.977], [4.128, 4.317, 12.692], [7.526, 8.456, 12.494], [1.117, 0.37, 10.214], [10.077, 4.979, 11.127], [1.574, 7.981, 15.258], [4.453, 9.65, 6.855], [8.385, 0.401, 16.102], [8.537, 1.467, 6.406], [8.643, 7.101, 10.65], [3.986, 5.936, 12.328], [7.376, 3.233, 5.093], [0.946, 4.693, 7.095], [3.145, 2.885, 12.666], [5.731, 0.184, 10.689], [6.876, 3.673, 9.016], [5.668, 2.308, 6.618], [5.649, 0.553, 12.305], [1.347, 2.011, 10.346], [7.638, 4.477, 6.134], [7.609, 4.65, 10.117], [6.972, 2.142, 9.55], [7.037, 1.801, 5.878], [3.736, 7.984, 8.914], [9.977, 0.117, 16.303], [10.219, 10.215, 9.637], [4.227, 7.091, 6.507], [0.634, 2.072, 6.686], [2.06, 8.692, 6.988], [10.223, 8.25, 12.525], [1.583, 3.991, 12.605], [4.161, 5.993, 10.676], [7.047, 1.003, 12.882], [0.003, 2.418, 11.177], [8.425, 6.872, 15.13], [10.15, 5.696, 7.118], [8.917, 8.395, 11.635], [1.544, 3.213, 7.424], [5.978, 0.838, 9.265], [6.539, 0.26, 5.501], [0.088, 8.867, 8.82], [5.784, 6.479, 8.483], [7.687, 3.846, 7.632], [4.573, 2.698, 7.744], [5.959, 8.183, 12.228], [4.843, 7.077, 9.686], [0.469, 8.68, 7.238], [9.09, 5.178, 5.993], [5.745, 8.015, 10.632], [5.279, 3.87, 8.658], [5.142, 9.497, 12.849], [10.352, 9.984, 6.462], [2.67, 2.184, 11.223], [7.362, 10.387, 17.262], [9.738, 0.863, 8.593], [0.047, 3.728, 12.155], [5.798, 6.813, 6.876], [8.997, 5.629, 10.127], [4.536, 1.378, 8.7], [9.944, 0.983, 6.992], [3.575, 8.362, 7.324], [9.119, 9.769, 10.724], [6.461, 5.6, 6.047], [9.484, 3.789, 13.349], [6.073, 9.755, 6.718], [4.657, 1.82, 12.546], [9.519, 5.755, 8.612], [6.605, 8.215, 6.566], [3.15, 3.108, 7.083], [6.627, 10.364, 8.133], [1.504, 2.949, 9.012], [10.481, 7.232, 6.721], [4.705, 1.316, 23.09], [2.997, 5.187, 21.203], [1.203, 8.037, 24.479], [1.2, 9.291, 22.896], [9.822, 6.267, 17.419], [6.452, 5.452, 23.379], [4.561, 2.417, 19.226], [1.205, 6.565, 23.092], [6.451, 4.077, 24.849], [8.199, 9.293, 22.896], [9.952, 5.454, 23.379], [4.704, 2.785, 24.481], [6.444, 5.198, 21.186], [1.27, 3.852, 20.795], [10.126, 1.278, 19.486], [8.236, 2.306, 19.22], [8.202, 6.568, 23.089], [8.268, 5.024, 19.293], [2.97, 2.643, 21.206], [1.206, 4.039, 22.899], [6.513, 7.889, 20.956], [2.687, 9.7, 17.069], [3.029, 6.439, 19.386], [1.179, 9.017, 20.777], [2.973, 1.196, 19.819], [2.954, 1.638, 24.907], [2.952, 4.078, 24.858], [9.816, 10.446, 21.085], [8.226, 3.721, 20.812], [9.948, 1.639, 24.906], [2.954, 6.889, 24.907], [4.702, 5.158, 19.21], [4.626, 10.429, 19.413], [6.45, 6.404, 19.466], [6.279, 1.052, 17.447], [6.452, 9.329, 24.855], [8.203, 1.32, 23.081], [4.703, 6.567, 23.088], [10.03, 9.043, 16.926], [9.95, 0.203, 23.38], [4.687, 3.842, 20.77], [6.451, 6.886, 24.906], [9.952, 6.888, 24.905], [4.708, 9.292, 22.894], [4.7, 4.04, 22.898], [2.952, 0.203, 23.379], [2.929, 7.896, 20.836], [6.421, 2.694, 20.969], [1.202, 1.315, 23.096], [4.732, 8.97, 20.757], [4.704, 8.037, 24.479], [6.548, 10.436, 21.159], [2.953, 9.33, 24.848], [8.202, 2.787, 24.475], [6.289, 1.245, 19.523], [10.306, 1.282, 17.426], [8.202, 4.045, 22.893], [6.457, 1.636, 24.904], [8.202, 8.037, 24.48], [9.951, 4.08, 24.851], [6.455, 0.2, 23.379], [1.079, 7.778, 19.047], [10.035, 2.684, 20.964], [9.99, 6.393, 19.539], [8.189, 9.047, 20.678], [6.866, 6.227, 17.316], [1.202, 2.788, 24.483], [1.248, 5.231, 19.315], [2.953, 5.45, 23.384], [9.947, 9.33, 24.852], [9.934, 7.902, 20.978], [4.813, 7.644, 19.137], [1.277, 10.458, 19.395], [9.974, 5.177, 21.24], [6.987, 3.38, 12.635], [2.808, 6.859, 17.38], [8.489, 3.712, 17.052], [1.709, 9.75, 13.134], [5.406, 6.766, 12.909], [4.792, 7.576, 15.881], [6.954, 8.889, 16.805], [1.537, 8.311, 17.05], [8.243, 7.614, 19.109], [1.375, 2.45, 19.225], [0.497, 0.313, 15.115], [2.366, 1.721, 16.302], [7.97, 10.27, 18.858], [0.404, 6.205, 13.893], [2.687, 2.16, 14.033], [2.938, 10.37, 21.33], [8.35, 7.367, 16.834]]}, "structure_after_r2SCAN": {"cell_angstrom": [10.5, 10.5, 30.0], "elements": "O O O O O O O O O O Si O O Si O Si O Si Si Si O O Si O Si Si O O O O O O O O O Si Si Si Si O O O O Si Si Si Si O O O O O O Si O Si Si Si O Si Si O O O Si O O O O O O O O O Hf O O Hf O O O O Hf Hf O Hf Hf O O O O O O O Hf Hf Hf O O O Hf O O O O Hf O O O O O Hf Hf O O O O Hf O O O Hf Hf O O Hf Hf O O O Hf O Hf O O Hf Hf O Hf O Hf O O O O O Ba O Ba Ba O Ba O Ta O O O Ba O Ba O O Ta", "tags": "1111110101100110011011001100011111101000000011001010110101000101010000002122121222221111211211111221122111122212122222112121221122222111112122111111111111111111111", "positions_angstrom": [[2.827, 6.932, 12.467], [4.138, 4.405, 12.579], [7.561, 8.472, 12.49], [1.105, 0.393, 10.224], [9.925, 5.016, 11.189], [2.125, 7.839, 14.998], [4.453, 9.65, 6.855], [9.298, 0.586, 15.849], [8.537, 1.467, 6.406], [8.569, 7.152, 10.582], [4.059, 6.0, 12.168], [7.376, 3.233, 5.093], [0.946, 4.693, 7.095], [3.033, 3.103, 12.692], [5.682, 0.267, 10.725], [6.876, 3.673, 9.016], [5.668, 2.308, 6.618], [5.601, 0.598, 12.355], [1.33, 2.037, 10.371], [7.638, 4.477, 6.134], [7.566, 4.679, 10.105], [6.98, 2.139, 9.535], [7.037, 1.801, 5.878], [3.736, 7.984, 8.914], [10.876, 0.184, 16.054], [10.214, 10.221, 9.637], [4.227, 7.091, 6.507], [0.634, 2.072, 6.686], [2.06, 8.692, 6.988], [10.311, 8.223, 12.375], [1.553, 4.108, 12.384], [4.347, 5.917, 10.557], [7.001, 1.063, 12.922], [-0.049, 2.461, 11.139], [9.044, 7.068, 14.935], [10.15, 5.696, 7.118], [8.948, 8.403, 11.598], [1.544, 3.213, 7.424], [5.978, 0.838, 9.265], [6.539, 0.26, 5.501], [0.088, 8.867, 8.82], [5.784, 6.479, 8.483], [7.687, 3.846, 7.632], [4.573, 2.698, 7.744], [5.998, 8.221, 12.195], [4.887, 7.118, 9.655], [0.469, 8.68, 7.238], [9.09, 5.178, 5.993], [5.733, 8.106, 10.603], [5.279, 3.87, 8.658], [5.17, 9.504, 12.853], [10.352, 9.984, 6.462], [2.617, 2.184, 11.329], [8.3, 10.576, 17.037], [9.738, 0.863, 8.593], [-0.014, 3.757, 12.128], [5.798, 6.813, 6.876], [8.933, 5.671, 10.109], [4.536, 1.378, 8.7], [9.944, 0.983, 6.992], [3.575, 8.362, 7.324], [9.084, 9.792, 10.696], [6.461, 5.6, 6.047], [9.551, 3.735, 13.434], [6.073, 9.755, 6.718], [4.524, 1.749, 12.762], [9.519, 5.755, 8.612], [6.605, 8.215, 6.566], [3.15, 3.108, 7.083], [6.627, 10.364, 8.133], [1.504, 2.949, 9.012], [10.481, 7.232, 6.721], [5.627, 1.398, 22.831], [3.9, 5.283, 20.944], [2.125, 8.119, 24.221], [2.122, 9.373, 22.638], [10.745, 6.479, 17.119], [7.373, 5.534, 23.12], [5.489, 2.528, 19.001], [2.127, 6.648, 22.833], [7.373, 4.16, 24.591], [9.121, 9.375, 22.638], [10.874, 5.536, 23.121], [5.626, 2.867, 24.222], [7.37, 5.287, 20.937], [2.176, 3.945, 20.536], [11.053, 1.376, 19.233], [9.174, 2.427, 18.964], [9.124, 6.65, 22.831], [9.175, 5.139, 19.005], [3.885, 2.743, 20.976], [2.127, 4.122, 22.641], [7.399, 7.997, 20.697], [3.546, 9.525, 16.647], [3.914, 6.52, 19.143], [2.08, 9.113, 20.509], [3.897, 1.313, 19.591], [3.876, 1.72, 24.648], [3.874, 4.161, 24.599], [10.749, 10.534, 20.814], [9.157, 3.84, 20.533], [10.87, 1.721, 24.648], [3.876, 6.971, 24.649], [5.604, 5.268, 18.984], [5.549, 10.539, 19.129], [7.344, 6.503, 19.235], [7.249, 1.279, 17.207], [7.374, 9.411, 24.596], [9.125, 1.403, 22.822], [5.624, 6.65, 22.829], [10.835, 9.158, 16.74], [10.872, 0.285, 23.122], [5.606, 3.943, 20.528], [7.373, 6.969, 24.648], [10.874, 6.971, 24.647], [5.63, 9.374, 22.636], [5.621, 4.122, 22.64], [3.874, 0.285, 23.121], [3.83, 7.992, 20.577], [7.353, 2.798, 20.729], [2.123, 1.398, 22.838], [5.624, 9.074, 20.484], [5.626, 8.119, 24.22], [7.462, 10.538, 20.906], [3.875, 9.412, 24.59], [9.124, 2.869, 24.217], [7.22, 1.368, 19.308], [11.241, 1.364, 17.158], [9.124, 4.127, 22.635], [7.379, 1.718, 24.645], [9.123, 8.12, 24.222], [10.873, 4.163, 24.592], [7.377, 0.282, 23.12], [1.954, 7.873, 18.815], [10.962, 2.771, 20.708], [10.874, 6.488, 19.282], [9.099, 9.141, 20.44], [7.688, 6.396, 17.142], [2.124, 2.871, 24.225], [2.128, 5.328, 19.068], [3.875, 5.533, 23.125], [10.869, 9.412, 24.593], [10.834, 7.986, 20.742], [5.69, 7.76, 18.846], [2.225, 10.559, 19.127], [10.873, 5.264, 20.979], [6.968, 3.419, 12.655], [3.603, 6.812, 17.126], [9.329, 3.561, 16.623], [2.108, 9.474, 12.74], [5.438, 6.794, 12.844], [5.634, 7.932, 15.958], [7.862, 9.09, 16.626], [2.291, 8.21, 16.754], [9.139, 7.738, 18.878], [2.306, 2.55, 18.967], [1.38, 0.258, 14.851], [3.298, 1.644, 16.12], [8.901, 10.424, 18.621], [0.696, 6.216, 13.759], [2.709, 2.874, 14.239], [3.872, 10.457, 21.068], [9.175, 7.512, 16.648]]}, "run_times": ["melt and quench of 2 cells with the learned potential PET-MAD, 64 runs (163 atoms): 2,052 to 5,131 s each on 4 vCPUs (AMD EPYC, Intel Xeon).", "r²SCAN relaxation, 128 runs (163 atoms): 124 to 1,197 s each on 16 vCPUs (AMD EPYC, Intel Xeon).", "HSE06 single point, 4 runs (163 atoms): 412 to 1,347 s each on 16 vCPUs (AMD EPYC, Intel Xeon)."]}